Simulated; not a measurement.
{"formula": "RbSnBrCl2", "space_group": "P2_1/m", "property": "Bader charges", "method": {"name": "r²SCAN+rVV10, with Bader's analysis of the density", "program": "our DFT code", "known_error": "In our tests on over 100 crystals, our DFT code's and VASP's mean charges of an element differed by 0.01 e in the median, and by about 0.3 e at most, in perchlorates, where our DFT code's match a calculation with all the electrons."}, "notes": ["A Bader charge is not an oxidation state: in a salt it's usually smaller, and in an alloy it also counts how the atoms share the space.", "Our own script averages the atoms' charges, and gives any maximum of the density on a bond between two like atoms of a non-metal or metalloid to those atoms.", "The values leave out spin–orbit coupling.", "The remaining notes are on the crystal's structure and ground state.", "The gap of a halide in r²SCAN+rVV10 is typically 25 to 35% too narrow, by our tests."], "values": {"mean_charges_e": {"Rb": 0.87, "Sn": 1.18, "Br": -0.67, "Cl": -0.69}, "mean_basin_volumes_Å3": {"Rb": 27.9, "Sn": 26.4, "Br": 40.9, "Cl": 33.5}}, "structure": {"cell": {"a": 5.971, "b": 7.034, "c": 8.019, "beta": 104.9}, "sites": [["Rb", "2e", 0.1791, 0.25, 0.3106], ["Sn", "2e", 0.4022, 0.25, 0.8896], ["Br", "2e", 0.8509, 0.25, 0.8696], ["Cl", "4f", 0.3056, 0.5059, 0.6689]], "relaxed_in": "r²SCAN+rVV10", "starting_structure": "a calculated one, made by putting other elements into a structure from the Materials Project or the Crystallography Open Database and relaxing it with the learned potential PET-OMat"}, "ground_state": {"method": "r²SCAN+rVV10", "program": "our DFT code", "energy_above_hull_meV_per_atom": 12, "magnetic_order": "none"}, "run_times": {"this_property": ["Our DFT code, r²SCAN+rVV10 single point with Bader charges (10 atoms, 120 k-points): 5 s on 16 vCPUs (AMD EPYC)."]}}